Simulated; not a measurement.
{"formula": "FeWCl5", "space_group": "C2/c", "property": "one free layer's structure and bands, and the energy to peel it off the crystal", "method": {"name": "r²SCAN+U+rVV10 (U = 2.5 eV on Fe and 3 eV on W), with HSE06 for the gap that is marked so", "program": "dft", "known_error": "Layers with moments or a Hubbard U are all but untested against measurement, and in our tests of r²SCAN+rVV10 on others its exfoliation energies lay within the wide scatter of measurements for three crystals and 35% under the one measurement for a fourth, the gaps of 11 monolayers were on average a fifth narrower than tunnelling spectra give on a substrate (which itself narrows them), and the ionisation energies of three dichalcogenides were within 0.15 eV of the usual values on a substrate, so that with the narrow gaps their affinities came out 0.4 to 0.6 eV too large, while wide-gap BN's ionisation energy was 1.5 eV too small. Those tests were all without HSE06."}, "notes": ["Here k is in the reciprocal vectors of the layer's cell.", "The layer's gap and levels depend on the Hubbard U, and on the program: in our tests on three such layers, two programs' gaps differed by 0.03 to 0.5 eV.", "The layer's other figures leave out spin–orbit coupling.", "The shortest contact between the crystal's layers is Cl–Cl.", "The layer was relaxed with about 14 Å of vacuum between its images, keeping its symmetry, and wasn't tested for distortions or unstable vibrations. Its cell is converged to about 0.3% by its stress, with any steps made between relaxations in fixed cells.", "The space group and the ground state are the bulk crystal's, as are the sizes of the errors in the later notes, though their warnings about the method hold for the layer too.", "The remaining notes are on the crystal's structure and ground state.", "The magnetic orders were compared without spin–orbit coupling, which is strong on W, and can change which is lowest.", "r²SCAN+U+rVV10 can choose the wrong magnetic order, or give one to a crystal that really has none."], "caution": "Some of these results are doubtful; see the notes after them.", "values": {"exfoliation_energy_meV_per_Å2": 13.1, "exfoliation_energy_meV_per_atom": 52, "layer_band_gap_eV": 2.98, "layer_gap_is_direct": null, "layer_least_direct_gap_eV": 3.01, "layer_least_direct_gap_at": "k = (0, 0.5)", "layer_band_gap_hse06_eV": 3.03, "layer_band_gap_with_spin_orbit_eV": 2.95, "layer_ionisation_energy_eV": 6.92, "layer_electron_affinity_eV": 3.93, "layer_magnetic_order": "antiferromagnetic", "layer_thickness_between_outermost_nuclei_Å": 2.9, "layer_strain_when_freed_percent": 0.0, "layer_spacing_in_the_crystal_Å": 5.82, "shortest_contact_between_layers_Å": 3.62}, "structure": {"free_layer": {"layer_group_in_its_standard_setting": "c2/m11", "cell": {"a": 6.289, "b": 9.426, "gamma": 109.49}, "columns": ["element", "x", "y", "height_Å", "moment_within_its_sphere_μB"], "atoms": [["Fe", 0.1928, 0.3857, 0.0, 3.57], ["Fe", 0.8072, 0.6143, 0.0, -3.57], ["W", 0.4027, 0.8053, 0.0, 1.89], ["W", 0.5974, 0.1947, 0.0, -1.89], ["Cl", 0.6564, 0.0001, -1.448, 0.0], ["Cl", 0.0746, 0.7924, -1.395, -0.03], ["Cl", 0.2823, 0.2077, -1.395, 0.03], ["Cl", 0.4621, 0.6017, -1.376, 0.01], ["Cl", 0.8604, 0.3984, -1.376, -0.01], ["Cl", 0.1396, 0.6017, 1.376, 0.01], ["Cl", 0.538, 0.3984, 1.376, -0.01], ["Cl", 0.7178, 0.7924, 1.395, -0.03], ["Cl", 0.9254, 0.2077, 1.395, 0.03], ["Cl", 0.3436, 0.0001, 1.448, 0.0]], "relaxed_in": "r²SCAN+U+rVV10 (U = 2.5 eV on Fe and 3 eV on W)"}, "bulk_crystal": {"cell": {"a": 6.289, "b": 17.773, "c": 11.828, "beta": 99.97}, "sites": [["Fe", "4e", 0, 0.0437, 0.25], ["Fe", "4e", 0, 0.6577, 0.25], ["W", "4e", 0, 0.2532, 0.25], ["W", "4e", 0, 0.448, 0.25], ["Cl", "8f", 0.1182, 0.3506, 0.1265], ["Cl", "8f", 0.1392, 0.0459, 0.6305], ["Cl", "8f", 0.1229, 0.4502, 0.6324], ["Cl", "8f", 0.1225, 0.1514, 0.1319], ["Cl", "8f", 0.1388, 0.2527, 0.6312]], "relaxed_in": "r²SCAN+U+rVV10 (U = 2.5 eV on Fe and 3 eV on W)", "starting_structure": "a measured one from the Crystallography Open Database"}}, "ground_state": {"method": "r²SCAN+U+rVV10", "program": "dft", "energy_above_hull_meV_per_atom": 13, "magnetic_order": "ferrimagnetic"}, "notes_on_the_results": {"notes": ["The layer's gap comes out indirect, with its valence top at k = (0.5, 0) and its conduction bottom at k = (0, 0.5), but by under 0.1 eV, too little for the method to settle.", "In HSE06, by the DFT code, at the same positions and without spin–orbit coupling, the layer's gap is 3.03 eV. The crystal's gap in HSE06 is 2.94 eV.", "In the DFT code's r²SCAN+U+rVV10, the layer's gap is 2.95 eV with spin–orbit coupling and 2.98 eV without. The run with the coupling was started with the spins along the layer's normal.", "The free layer keeps the order of spins that it has within the crystal, though the crystal as a whole is ferrimagnetic, and no other was tried.", "Its electrons with a Hubbard U keep the orbitals that they fill in the crystal.", "The remaining notes are on the crystal's structure and ground state.", "Its opposed Fe and W moments are equal, as in an antiferromagnet, and it counts as ferrimagnetic only because no symmetry relates their sites.", "A U works against bonds between atoms of Mo or W, and favours moments in their place. In this crystal, atoms of Mo or W have moments, and their polyhedra share edges or faces. Not all such neighbours really bond. But if these do, their moments, their couplings and the gap may be false, and a form with shorter bonds may be more stable.", "The gap in r²SCAN+U+rVV10 may be too narrow, but a U on Mo or W can also open a gap in a crystal that is really a metal."]}, "run_times": {"this_property": ["r²SCAN+U+rVV10 single point, 9 runs (spin-polarised): from 11 s (14 atoms, 16 k-points, cell with vacuum) to 2.1 min (28 atoms, 48 k-points) on 16 vCPUs, summing to 9.9 min.", "r²SCAN+U+rVV10 relaxation in a fixed cell (14 atoms, 16 k-points, spin-polarised, cell with vacuum, 4 steps): 47 s on 16 vCPUs (Intel Xeon).", "r²SCAN+U+rVV10 single point with band energies, 5 runs (14 atoms, spin-polarised, cell with vacuum): from 21 s (12 k-points, bands at 11 k-points) to 51 s (16 k-points, bands at 42 k-points) on 16 vCPUs (Intel Xeon), summing to 3.2 min.", "HSE06 single point with band energies, 4 runs (spin-polarised): from 46 s (28 atoms, 12 k-points, bands at 2 k-points) to 2.0 min (14 atoms, 9 k-points, bands at 4 k-points, cell with vacuum) on 32 vCPUs (Intel Xeon), summing to 5.3 min.", "PBEsol+U single point, 4 runs (5 k-points, spin-polarised): from 12 s to 25 s (both of those: 14 atoms, cell with vacuum) on 4 vCPUs, summing to 72 s.", "PBEsol+U search for the lowest filling of the orbitals, 2 runs (5 k-points, spin-polarised, light settings): 2.4 min (14 atoms, cell with vacuum) and 2.7 min (28 atoms) on 4 vCPUs.", "r²SCAN+U+rVV10+SOC single point with band energies (14 atoms, 12 k-points, bands at 11 k-points, cell with vacuum): 47 s on 16 vCPUs (Intel Xeon).", "Together these used 7.2 vCPU-hours."]}}